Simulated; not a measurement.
{"formula": "NaYIn4S8", "space_group": "R3m", "property": "refractive index and optical absorption", "method": {"name": "r²SCAN by independent particles, moved to HSE06's gap, without excitons, local fields, phonons or spin–orbit coupling", "program": "dft", "known_error": "In our tests on 54 crystals with direct gaps over 1.2 eV, it missed the refractive index measured below the gap by 3% on average, while Abbe numbers were about a quarter too high, and absorption near the edge was often only half the measured."}, "notes": ["The onsets share the error of HSE06's gap. In our tests on 150 semiconductors to which it gave 1 to 4 eV, HSE06 missed the measured gap by 0.3 eV on average, and was up to about 1 eV too narrow in ionic ones."], "caution": "Some of these results are doubtful; see the notes after them.", "structure": {"cell": {"a": 7.791, "c": 19.314}, "sites": [["Na", "3a", 0, 0, 0], ["Y", "3a", 0, 0, 0.3657], ["In", "3a", 0, 0, 0.7489], ["In", "9b", 0.1584, 0.8416, 0.2082], ["S", "3a", 0, 0, 0.1339], ["S", "3a", 0, 0, 0.6134], ["S", "9b", 0.1575, 0.8425, 0.4599], ["S", "9b", 0.1759, 0.8241, 0.9485]], "relaxed_in": "r²SCAN", "starting_structure": "a calculated one from the Alexandria database"}, "values": {"refractive_index_at_long_wavelengths": 2.46, "electronic_permittivity": 6.03, "refractive_index_at_589_nm": 2.68, "refractive_index_at_589_nm_by_polarisation": {"across c": 2.67, "along c": 2.7}, "birefringence_at_long_wavelengths": 0.024, "birefringence_at_589_nm": 0.024, "abbe_number": null, "onset_of_direct_absorption_at_1_per_μm_eV": 1.84, "onset_above_band_gap_eV": 0.37, "onset_of_direct_absorption_at_10_per_μm_eV": 3.07, "direct_absorption_at_589_nm_per_μm": 3.0, "efficiency_of_an_ideal_solar_cell_0.5_μm_thick_by_direct_absorption_percent": 24.3}, "ground_state": {"method": "r²SCAN", "program": "dft", "energy_above_hull_meV_per_atom": 51, "magnetic_order": "none"}, "notes_on_the_results": {"notes": ["Every transition is moved up by 0.42 eV, which makes the least direct gap 1.46 eV, as in HSE06. That is also its band gap.", "The transition across r²SCAN's least direct gap, at Γ, is allowed: its Kane energy 2|p|²/m is 1.18 eV, as a mean over polarisations (0.93 across c and 1.7 along c). That is summed over the 4 transitions within about 0.03 eV of the lowest.", "Direct absorption that is under 1 per μm, but can still matter in a thick piece, begins at the least direct gap of 1.46 eV.", "Some polarisation reaches 1 per μm at 1.69 eV, and at 1.87 eV all of them do, a spread of 0.18 eV. By axis, it is first reached at 1.87 eV across c and 1.69 eV along c.", "Up to 8 eV, the mean ε₂, smoothed by 0.1 eV, has peaks of 9.6 at 6.3 eV and 8.0 at 7.6 eV.", "Light of 589 nm lies above the direct gap, so the index there is the real part of a complex one, which we haven't tested and which can change fast with the wavelength. The mean index rises by 0.0685 from 656 to 486 nm, for an Abbe number of 24.6, which doesn't count, since the crystal absorbs at or near those wavelengths.", "Sunlight (AM1.5G) offers 30.3 mA/cm² above the band gap of 1.46 eV, of which a film 500 nm thick on a mirror, with no reflection at its front, absorbs 22.8. With only the radiative loss of a perfect absorber with that gap, a film's efficiency would be 24.3%.", "The remaining notes are on the crystal's structure and ground state.", "At its size, the gap in r²SCAN is typically 20 to 40% too narrow, by our tests, and can be under half the real one."]}, "run_times": {"this_property": ["HSE06 single point with band energies (14 atoms, 4×4×4 k-mesh, bands at 2 k-points): 75 s on 16 vCPUs (Intel Xeon).", "r²SCAN single point with independent-particle optics (14 atoms, 4×4×4 k-mesh, 128 bands, k·p interpolation between the k-points): 91 s on 4 vCPUs (Intel Xeon).", "r²SCAN single point with independent-particle optics (14 atoms, 4×4×4 k-mesh, 1 k-point for the optics, 26 empty bands): 27 s on 4 vCPUs (Intel Xeon).", "Together these used 28 vCPU-minutes."]}}